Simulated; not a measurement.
{"formula": "Sr3GaRhO6", "space_group": "R-3c", "property": "band gap under pressure", "method": {"name": "r²SCAN, from cells of slightly less and more volume with the shape and atoms relaxed, at 0 K", "program": "dft", "known_error": "In our tests of r²SCAN on nine mostly stiff crystals without moments, the gap's dE/d ln V was on average 1.0 eV from the measured one and its dE/dP 7 meV per GPa, though a soft crystal's error per GPa can be many times that."}, "notes": ["The remaining notes are on the crystal's structure and ground state.", "In our tests on compounds of Rh, Ir, Pd, Pt or Au with oxygen or a halogen, the gap in r²SCAN was typically 30 to 50% narrower than HSE06's, which may itself be too wide."], "values": {"gap_slope_with_pressure_meV_per_GPa": 43.9, "gap_slope_with_log_volume_eV": -5.54, "least_direct_gap_slope_with_log_volume_eV": -5.27, "hydrostatic_bulk_modulus_GPa": 126}, "structure": {"cell": {"a": 9.548, "c": 11.073}, "sites": [["Sr", "18e", 0.3707, 0, 0.25], ["Ga", "6a", 0, 0, 0.25], ["Rh", "6b", 0, 0, 0], ["O", "36f", 0.0196, 0.1681, 0.3765]], "relaxed_in": "r²SCAN", "starting_structure": "a guess, made by putting other elements into another crystal's structure, and relaxing or resizing it with learned potentials"}, "ground_state": {"method": "r²SCAN", "program": "dft", "energy_above_hull_meV_per_atom": 0, "band_gap_eV": 2.73, "magnetic_order": "none"}, "notes_on_the_results": {"notes": ["With 2% less and more volume (steps of 0.02 in ln V), and the shape and atoms relaxed, the pressure changes by +2.64 and −2.41 GPa, which is a bulk modulus of 126 GPa. Each 1% of volume changes a by 0.36% and c by 0.29%.", "The r²SCAN gap changes by +112 meV when squeezed and by −110 meV when stretched, so dE/d ln V is −5.54 eV and dE/dP is 43.9 meV per GPa.", "The least direct gap changes by +106 meV when squeezed and by −105 meV when stretched, so its dE/d ln V is −5.27 eV and its dE/dP is 41.8 meV per GPa."]}, "run_times": {"this_property": ["r²SCAN relaxation in a fixed cell, 5 runs (22 atoms, 128 k-points): from 11 s (1 step) to 18 s (4 steps) on 16 vCPUs (AMD EPYC), summing to 71 s.", "r²SCAN single point with band energies, 3 runs (22 atoms, 32 k-points, bands at 24 k-points): 19 to 20 s each on 4 vCPUs (AMD EPYC), summing to 58 s.", "Together these used 23 vCPU-minutes."]}}